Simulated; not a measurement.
{"formula": "Y4CuGe8", "space_group": "Pmm2", "property": "Bader charges", "method": {"name": "r²SCAN, with Bader's analysis of the density", "program": "our DFT code", "known_error": "In our tests on over 100 crystals, our DFT code's and VASP's mean charges of an element differed by 0.01 e in the median, and by about 0.3 e at most, in perchlorates, where our DFT code's match a calculation with all the electrons."}, "notes": ["Sites are numbered by element in the order of the structure's list, and are given only where an element's atoms differ by 0.05 e or more.", "A Bader charge is not an oxidation state: in a salt it's usually smaller, and in an alloy it also counts how the atoms share the space.", "Our own script averages the atoms' charges, and gives any maximum of the density on a bond between two like atoms of a non-metal or metalloid to those atoms.", "Electrons between the atoms, as in an electride, count as an atom's unless the density has a maximum there."], "values": {"mean_charges_e": {"Y": 1.65, "Cu": -0.42, "Ge": -0.78}, "charges_of_unlike_sites_e": {"Ge1": -0.66, "Ge2": -1.0, "Ge3": -0.95, "Ge4": -0.5, "Ge5": -0.88, "Ge6": -0.5, "Ge7": -1.03, "Ge8": -0.67}, "mean_basin_volumes_Å3": {"Y": 15.7, "Cu": 14.6, "Ge": 23.6}}, "structure": {"cell": {"a": 3.926, "b": 4.036, "c": 16.796}, "sites": [["Y", "1a", 0, 0, 0], ["Y", "1b", 0, 0.5, 0.4909], ["Y", "1c", 0.5, 0, 0.2108], ["Y", "1d", 0.5, 0.5, 0.7036], ["Cu", "1a", 0, 0, 0.7775], ["Ge", "1a", 0, 0, 0.3549], ["Ge", "1a", 0, 0, 0.6378], ["Ge", "1b", 0, 0.5, 0.1545], ["Ge", "1b", 0, 0.5, 0.8618], ["Ge", "1c", 0.5, 0, 0.5465], ["Ge", "1c", 0.5, 0, 0.8613], ["Ge", "1d", 0.5, 0.5, 0.0605], ["Ge", "1d", 0.5, 0.5, 0.3473]], "relaxed_in": "r²SCAN", "starting_structure": "a calculated one from the Alexandria database"}, "ground_state": {"method": "r²SCAN", "program": "our DFT code", "energy_above_hull_meV_per_atom": 26, "magnetic_order": "none"}, "run_times": {"this_property": ["Our DFT code, r²SCAN single point with Bader charges (13 atoms, 324 k-points): 22 s on 16 vCPUs (AMD EPYC)."]}}